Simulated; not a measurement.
{"formula": "SrCuIn", "space_group": "C2/m", "property": "optical response and colour of a metal", "method": {"name": "r²SCAN", "program": "dft", "known_error": "In our tests on 21 metals, its reflectance near 633 nm missed the measured one by 4 percentage points in the median, but by 19 to 28 in copper, TiN and AuAl₂, and in an earlier test by 38 in VN."}, "notes": ["The spectrum is that of independent particles, without local fields or spin–orbit coupling. The free electrons' damping isn't calculated, but taken as 0.1 eV. The transitions between bands are smeared by 0.1 eV, and their lifetimes, which would smooth peaks and dips, are left out.", "A reflectance is a flat surface's at normal incidence, and the colour is that of its mirror reflection in daylight. They and ε are means over polarisations. The film is free-standing and has that mean ε, and the sunlight is AM1.5G. The sphere is far smaller than the wavelength, and a value for a range is a mean over photon energy. The dip is the lowest clear local minimum from 390 to 750 nm, and its place is only rough.", "r²SCAN puts the filled d bands of Cu too high, so any transitions from them begin too low, in a true metal by some tenths of an eV.", "The lowest plasmon is taken as the first energy at which ε₁ rises through zero with an ε₂ under 2, or under 5 if that zero is sharp. The strongest peak of energy loss can lie far higher. Over 8 eV ε₁ often grazes zero, so the plasmon can be many eV wide, and another zero could have counted. Its energy hasn't been tested against measurement."], "caution": "The crystal's structure or ground state is in some doubt; see the notes after the results.", "structure": {"cell": {"a": 11.384, "b": 4.408, "c": 7.538, "beta": 125.88}, "sites": [["Sr", "4i", 0.0723, 0, 0.3125], ["Cu", "4i", 0.3739, 0, 0.3203], ["In", "4i", 0.2928, 0, 0.8973]], "relaxed_in": "r²SCAN", "starting_structure": "a calculated one from the Alexandria database"}, "values": {"unscreened_plasma_energy_of_free_electrons_eV": 3.79, "least_unscreened_plasma_energy_over_polarisations_eV": 2.75, "polarisation_of_plasmon_and_onset": "in the direction in which the crystal conducts best", "lowest_plasmon_eV": 10.61, "interband_onset_eV": null, "reflectance_percent": {"450 nm": 45, "550 nm": 60, "633 nm": 60, "650 nm": 61}, "permittivity_at_633_nm": {"ε1": -7.1, "ε2": 14}, "dip_in_reflectance": {"wavelength_nm": 450, "reflectance_percent": 45}, "interband_ε2": {"0.5 eV": 55, "0.75 eV": 48, "1 eV": 38, "1.25 eV": 32, "1.5 eV": 19, "2 eV": 13, "3 eV": 8.5, "5 eV": 3.4}, "plasmonic_quality_−ε1/ε2_at_633_nm": 0.52, "colour_CIELAB": {"L*": 81, "a*": -4, "b*": 12, "C*": 12}, "sunlight_absorbed_by_an_opaque_piece_percent": 37, "daylight_through_a_10_nm_film_percent": 35, "width_of_hyperbolic_range_eV": 0.0, "absorption_of_a_small_sphere_in_water_um2_per_um3": {"400 to 700 nm": 26, "700 to 1350 nm": 5.1}, "mean_interband_ε2_from_800_to_2500_nm": 38}, "ground_state": {"method": "r²SCAN", "program": "dft", "energy_above_hull_meV_per_atom": 74, "magnetic_order": "none"}, "notes_on_the_results": {"notes": ["The free electrons' plasma energy is 3.79 eV (4.5 along b, 3.9 at 52° from a and 2.7 at 16° from c). The plasmon is given for light polarised in the direction in which the crystal conducts best. With the transitions between bands, the lowest plasmon lies at 10.61 eV, where that polarisation's ε₁ rises through zero and ε₂, with the free electrons' part, is 0.60.", "For light polarised in the direction in which the crystal conducts best, the ε₂ of the transitions between bands is already over 1 at 0.3 eV, the lowest energy that is looked at, so no onset is given. A clear window, in which it stays under 1 just above the plasmon, is looked for only where the plasmon lies under 5 eV.", "At 633 nm, depending on the polarisation, the reflectance runs from 58 to 62%, a contrast of 4 points.", "The absorption of a small sphere of it in water has no strong, clear peak between 0.5 and 5 eV, but rises to 136 μm² per μm³ by 5 eV. The sphere's plasmon needs ε₁ near −3.5 and a small ε₂.", "From 0.38 eV to 1.23 eV, ε₁ is negative for one polarisation and positive for another, and that is the widest of several such stretches. But to count as hyperbolic it has to be larger in size than ε₂ in both, and no such range is 0.05 eV wide. Within that stretch it comes nearest at 0.56 eV, where ε is −31 + 77i at 50° from a and 14 + 45i at 14° from c.", "The remaining notes are on the crystal's structure and ground state.", "Another structure of this formula, one built by analogy with a form of SrAuIn, in space group Pnma, lies 7 meV per atom below the crystal."]}, "run_times": {"this_property": ["r²SCAN single point with independent-particle optics (6 atoms, 400 k-points, 200-point k-mesh for the optics, 96 bands, k·p interpolation between the k-points): 83 s on 4 vCPUs (AMD EPYC)."]}}